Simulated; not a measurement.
{"formula": "RaPa2N4", "space_group": "Fd-3m", "property": "band gap", "method": {"name": "HSE06, without phonons or spin–orbit coupling, but for the values that name the coupling", "program": "dft", "known_error": "In our three tests on gaps that end in an empty f level, HSE06 without spin–orbit coupling lay 0 to 1.1 eV above the measured optical gap."}, "notes": ["The change that spin–orbit coupling makes to the gap is from HSE06 made self-consistent with it.", "The remaining notes are on the crystal's structure and ground state.", "Nearly all the compounds of Ra from which the hull is built are copies of like elements' compounds, so a missing competing phase is likelier than usual.", "Few compounds of Pa have been made, so a missing competing phase is likelier than usual."], "structure": {"origin_choice": 2, "cell": {"a": 10.246}, "sites": [["Ra", "8a", 0.125, 0.125, 0.125], ["Pa", "16d", 0.5, 0.5, 0.5], ["N", "32e", 0.2774, 0.2774, 0.2774]], "relaxed_in": "r²SCAN", "starting_structure": "a guess, made by putting other elements into another crystal's structure, with its cell estimated from like compounds, by learned potentials and a fit to DFT's volumes"}, "values": {"band_gap_eV": 3.39, "gap_type": "direct", "valence_top_at": "Γ", "conduction_bottom_at": "Γ", "least_direct_gap_eV": 3.39, "band_gap_with_spin_orbit_eV": 3.1, "least_direct_gap_with_spin_orbit_eV": 3.1}, "ground_state": {"method": "r²SCAN", "program": "dft", "energy_above_hull_meV_per_atom": 0, "band_gap_eV": 2.62, "band_gap_with_spin_orbit_eV": 2.31, "magnetic_order": "none"}, "run_times": {"this_property": ["HSE06 single point with band energies (14 atoms, 4×4×4 k-mesh, bands at 1 k-point): 88 s on 32 vCPUs (Intel Xeon).", "HSE06 single point (14 atoms, 16 k-points): 13 s on 16 vCPUs (AMD EPYC).", "HSE06+SOC single point (14 atoms, 16 k-points): 2.0 min on 32 vCPUs (Intel Xeon).", "Together these used 1.9 vCPU-hours."]}}